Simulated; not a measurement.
{"material": "I-42m V₃S(110) on Fm-3m HgPo(100)", "family": "joints between two conductors", "design": {"substrate": "HgPo", "film": "V3S", "fit": 1}, "method": "One abrupt interface between two stoichiometric slabs in vacuum, at 0 K, with the film strained to the substrate. Indices are on the axes of each space group's standard setting. Each crystal was relaxed beforehand in r²SCAN+rVV10 in VASP. The learned potential PET-MAD ranked its faces and endings, and with D3 chose the arrangement, and but for magnetic metals and some other magnets set the film's thinning and inner displacements and each slab's far face, which DFT holds as they are. r²SCAN+rVV10 in our DFT code (PAW, 480 eV, dipole correction) relaxed up to 6 Å on each side of the interface, and the same atoms of each slab alone, for up to three pairs of endings. The values are those of the pair with the highest work of separation less the cost of its two cuts, which is the potential's less what the bare slabs gain in DFT.", "check_against_measurements": {"summary": "The works were compared with published values for 30 pairs. The 6 pairs of solid elements, whose values rest on estimated surface energies, were 0.27 J/m² off (root mean square), but the 24 of a metal on a carbide, nitride or boride, mostly measured as liquid drops and then raised by 28% (the median by which the solid metals' calculated surface energies exceed their liquids' measured surface tensions), were 1.3 J/m² too high on average, and their differences hardly beat predicting none (1.15 against 1.26 J/m²). The work functions of 41 faces, nearly all of elements, were 0.31 eV off, and 0.11 eV too low on average. Works between other compounds, and the distance, are unchecked. About a fifth of the library was added after this comparison: most of its magnets, ordered alloys and semimetals, every crystal of over 24 atoms, and those with Pr, Nd or a noble gas.", "properties": {"work of separation": {"bar": "missed, with an error in a change of 1.18 J/m², against a bar of 0.45 and 1.44 for predicting no change", "least_change_taken_as_resolved": "1.45 J/m²"}, "contact potential": {"bar": "missed, with an error in a change of 0.41 eV, against a bar of 0.30 and 0.82 for predicting no change", "least_change_taken_as_resolved": "0.45 eV"}}}, "warnings": ["Nothing tests how far the two crystals would react in time, or whether this interface could be grown. Other faces, endings or oxygen contents can give very different values."], "caution": "Some of these results are doubtful; see the notes after them.", "substrate": {"formula": "HgPo", "space_group": "Fm-3m", "lattice_lengths_A": [6.222, 6.222, 6.222], "face": "(100)", "cells_in_the_ending": 1, "outer_planes_before_relaxing": "HgPo, HgPo at 3.1 Å", "on_the_relaxed_bare_face": "each element's outermost atom lies at a depth of 0.0 Å for Po and 1.1 Å for Hg", "bare_work_function_eV": 4.98}, "film": {"formula": "V3S", "space_group": "I-42m", "lattice_lengths_A": [9.382, 9.382, 4.521], "face": "(110)", "cells_in_the_ending": 1, "outer_planes_before_relaxing": "V₃, S₂ at 0.7 Å, V at 1.4 Å, V₄ at 2.7 Å", "on_the_relaxed_bare_face": "each element's outermost atom lies at a depth of 0.0 Å for V and 0.1 Å for S", "note": "The lattice lengths are the unstrained crystal's, and the bare levels the strained film's.", "bare_work_function_eV": 3.62}, "fit": "2 cells of V₃S(110) on 3 of HgPo(100), with [001] along [011], in 58.1 Å² and 88 atoms; the film is strained by −0.5% and −2.7% in the plane and +1.7% along its normal", "values": {"work_of_separation_J_per_m2": 2.1, "shortest_distance_across_A": 2.79, "contact_potential_eV": -1.36}, "standard_errors": {}, "definitions": {"work_of_separation_J_per_m2": "The energy to part the interface into two relaxed slabs, with the film still strained.", "shortest_distance_across_A": "The shortest distance between an atom of the substrate and one of the film.", "contact_potential_eV": "The film's work function less the substrate's, on the bare faces that join."}, "search": ["the learned potential PET-MAD, with D3's dispersion, relaxed 32 placings, and has a work of separation of 2.15 J/m² for this one", "HgPo ends, before relaxing and in one cell of its face, in HgPo, HgPo at 3.1 Å", "V₃S ends, before relaxing and in one cell of its face, in V₃, S₂ at 0.7 Å, V at 1.4 Å, V₄ at 2.7 Å"], "other_endings": [], "bonding": "shortest distance across 2.79 Å (V–Po, the film's atom first); contacts within 1.17 times their covalent radii and 0.7 Å of both atoms' shortest: V–Po 13.8 per nm² at 2.79–3.12 Å, V–Hg 13.8 per nm² at 2.81–3.32 Å", "structure": {"cell_A": [[4.4, 0.0, 0.0], [0.0, 13.199, 0.0], [0.0, 0.0, 38.4]], "symbols": "Hg Po Hg Po Hg Po Hg Po Hg Po Hg Po Hg Po Hg Po Hg Po Hg Po Hg Po Hg Po V V V S S V V V V V V S S V V V V V V S S V V V V V V S S V V V V V V S S V V V V V V S S V V V V V V S S V V V V V V S S V V V", "substrate_atoms": 24, "positions_from_the_learned_potential_A": [[2.2, 2.19, 7.49], [4.39, 13.2, 7.44], [0.02, 0.0, 10.61], [2.22, 2.2, 10.67], [2.34, 2.25, 13.65], [0.51, 13.17, 14.02], [4.29, 0.1, 16.84], [2.17, 2.31, 17.09], [2.2, 6.59, 7.49], [4.39, 4.4, 7.44], [0.02, 4.4, 10.61], [2.22, 6.6, 10.67], [2.28, 6.46, 13.6], [4.33, 4.3, 14.23], [4.23, 4.5, 17.39], [1.92, 6.54, 16.87], [2.2, 10.99, 7.49], [4.39, 8.8, 7.44], [0.02, 8.8, 10.61], [2.22, 11.0, 10.67], [2.3, 10.92, 13.74], [4.25, 8.83, 14.13], [4.2, 8.69, 17.04], [2.17, 11.07, 17.5], [4.12, 5.31, 30.96], [1.05, 9.47, 30.64], [3.25, 7.74, 30.65], [3.27, 10.07, 30.85], [1.07, 7.15, 30.84], [2.14, 5.3, 29.82], [2.1, 10.68, 28.57], [4.29, 6.54, 28.57], [4.24, 9.32, 28.55], [2.04, 7.89, 28.56], [4.39, 11.91, 27.31], [1.01, 7.22, 26.62], [3.21, 10.0, 26.61], [3.2, 7.64, 26.15], [1.0, 9.58, 26.15], [2.16, 11.91, 25.91], [2.16, 5.31, 24.52], [3.23, 9.54, 24.28], [1.0, 7.62, 24.25], [1.03, 10.0, 23.84], [3.2, 7.23, 23.71], [4.37, 5.29, 23.1], [4.26, 10.62, 21.92], [2.07, 6.42, 21.83], [2.12, 9.16, 21.98], [4.32, 7.84, 21.78], [2.17, 11.74, 20.52], [3.24, 7.02, 19.86], [0.95, 9.77, 20.09], [1.04, 7.56, 19.47], [3.19, 9.35, 19.56], [4.3, 11.74, 19.27], [1.92, 11.91, 30.96], [3.25, 2.87, 30.64], [1.05, 1.14, 30.65], [1.07, 3.47, 30.85], [3.27, 0.55, 30.84], [4.34, 11.9, 29.82], [4.3, 4.08, 28.57], [2.09, 13.14, 28.57], [2.04, 2.72, 28.55], [4.24, 1.29, 28.56], [2.19, 5.31, 27.31], [3.21, 0.62, 26.62], [1.01, 3.4, 26.61], [1.0, 1.04, 26.15], [3.2, 2.98, 26.15], [4.36, 5.31, 25.91], [4.36, 11.91, 24.52], [1.04, 2.93, 24.29], [3.2, 1.02, 24.26], [3.24, 3.4, 23.86], [1.0, 0.64, 23.71], [2.17, 11.88, 23.09], [2.06, 4.01, 21.95], [4.28, 13.02, 21.82], [4.34, 2.55, 22.02], [2.13, 1.23, 21.78], [4.39, 5.14, 20.55], [1.04, 0.46, 19.87], [3.19, 3.17, 20.14], [3.25, 0.96, 19.43], [1.01, 2.78, 19.6], [2.06, 5.06, 19.26]], "relaxed_positions_A": [[2.2, 2.19, 7.49], [4.39, 13.2, 7.44], [0.02, 0.0, 10.61], [2.22, 2.2, 10.67], [2.28, 2.34, 13.6], [0.39, 13.24, 14.01], [4.35, 0.09, 16.86], [2.22, 2.3, 17.06], [2.2, 6.59, 7.49], [4.39, 4.4, 7.44], [0.02, 4.4, 10.61], [2.22, 6.6, 10.67], [2.24, 6.56, 13.58], [4.32, 4.39, 14.18], [4.32, 4.45, 17.31], [1.97, 6.57, 16.89], [2.2, 10.99, 7.49], [4.39, 8.8, 7.44], [0.02, 8.8, 10.61], [2.22, 11.0, 10.67], [2.25, 11.0, 13.67], [4.24, 8.92, 14.11], [4.26, 8.71, 17.01], [2.26, 11.09, 17.45], [4.14, 5.2, 31.03], [1.07, 9.37, 30.71], [3.27, 7.64, 30.72], [3.29, 9.96, 30.92], [1.09, 7.04, 30.91], [2.16, 5.2, 29.89], [2.12, 10.57, 28.64], [4.32, 6.44, 28.64], [4.26, 9.21, 28.62], [2.06, 7.79, 28.63], [4.41, 11.81, 27.38], [1.03, 7.12, 26.69], [3.23, 9.9, 26.68], [3.22, 7.54, 26.22], [1.02, 9.47, 26.22], [2.18, 11.81, 25.98], [2.18, 5.21, 24.59], [3.24, 9.44, 24.34], [1.03, 7.56, 24.33], [1.04, 9.9, 23.86], [3.23, 7.12, 23.82], [4.4, 5.2, 23.14], [4.28, 10.58, 21.94], [2.08, 6.38, 21.91], [2.14, 9.13, 21.95], [4.34, 7.79, 21.89], [2.19, 11.77, 20.5], [3.23, 7.06, 19.96], [1.01, 9.81, 20.05], [1.04, 7.56, 19.48], [3.25, 9.36, 19.55], [4.31, 11.78, 19.3], [1.94, 11.8, 31.03], [3.27, 2.77, 30.71], [1.07, 1.04, 30.72], [1.09, 3.36, 30.92], [3.29, 0.44, 30.91], [4.36, 11.8, 29.89], [4.32, 3.97, 28.64], [2.12, 13.04, 28.64], [2.06, 2.61, 28.62], [4.26, 1.19, 28.63], [2.21, 5.21, 27.38], [3.23, 0.52, 26.69], [1.03, 3.3, 26.68], [1.02, 0.94, 26.22], [3.22, 2.87, 26.22], [4.38, 5.21, 25.98], [4.38, 11.81, 24.59], [1.04, 2.83, 24.34], [3.23, 0.95, 24.33], [3.25, 3.3, 23.87], [1.03, 0.51, 23.82], [2.2, 11.8, 23.13], [2.07, 3.98, 21.96], [4.28, 12.97, 21.9], [4.36, 2.52, 21.99], [2.14, 1.21, 21.91], [4.41, 5.16, 20.55], [1.02, 0.51, 19.98], [3.22, 3.19, 20.11], [3.25, 0.93, 19.44], [1.04, 2.81, 19.57], [2.08, 5.09, 19.26]], "largest_force_eV_per_A": 0.033}, "notes_on_the_results": {"warnings": ["Alone, the slab of HgPo has rearranged, moving an atom of Po by 1.3 Å. Its bare levels are that slab's, and the work is measured against it.", "In the joined cell, through much of the slab of HgPo, some distances between neighbours have changed by about 0.3 Å beyond any strain, so it may no longer have the structure that is named."]}, "run_times": ["structure search with the learned potential PET-MAD and D3 (88 atoms): 159 s on 16 vCPUs (AMD EPYC).", "r²SCAN+rVV10 relaxation of a slab in our DFT code, 2 runs (24 to 88 atoms): 177 to 1,844 s each on 16 vCPUs (AMD EPYC, Intel Xeon).", "r²SCAN+rVV10 single point of a slab in our DFT code, 2 runs (24 to 88 atoms): 135 to 2,682 s each on 16 vCPUs (AMD EPYC, Intel Xeon).", "r²SCAN+rVV10 relaxation of a slab in our DFT code (64 atoms): 96 s on 16 vCPUs (AMD EPYC).", "r²SCAN+rVV10 single point of a slab in our DFT code (64 atoms): 125 s on 16 vCPUs (AMD EPYC)."]}